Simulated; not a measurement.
{"formula": "YIn(AsO4)2", "space_group": "I-4m2", "property": "refractive index and optical absorption", "method": {"name": "r²SCAN by independent particles, moved to HSE06's gap, without excitons, local fields, phonons or spin–orbit coupling", "program": "dft", "known_error": "In our tests on 54 crystals with direct gaps over 1.2 eV, it missed the refractive index measured below the gap by 3% on average, while Abbe numbers were about a quarter too high, and absorption near the edge was often only half the measured."}, "notes": ["Local fields, which are strong in a molecule or a molecular ion, would lower the index most along its bonds, and can halve the birefringence.", "The remaining notes are on the crystal's structure and ground state.", "The gap in r²SCAN is typically 20 to 30% too narrow, by our tests."], "values": {"refractive_index_at_long_wavelengths": 1.83, "electronic_permittivity": 3.37, "refractive_index_at_589_nm": 1.86, "refractive_index_at_589_nm_by_polarisation": {"across c": 1.82, "along c": 1.93}, "birefringence_at_long_wavelengths": 0.101, "birefringence_at_589_nm": 0.105, "abbe_number": 45, "onset_of_direct_absorption_at_1_per_μm_eV": 5.03, "onset_above_band_gap_eV": 0.52, "onset_of_direct_absorption_at_10_per_μm_eV": 5.72, "direct_absorption_at_589_nm_per_μm": 0, "efficiency_of_an_ideal_solar_cell_0.5_μm_thick_by_direct_absorption_percent": 0.0}, "structure": {"cell": {"a": 6.975, "c": 6.228}, "sites": [["Y", "2a", 0, 0, 0], ["In", "2c", 0, 0.5, 0.25], ["As", "2b", 0, 0, 0.5], ["As", "2d", 0, 0.5, 0.75], ["O", "8i", 0.1842, 0, 0.6769], ["O", "8i", 0.3198, 0, 0.0698]], "relaxed_in": "r²SCAN", "starting_structure": "a calculated one, made by putting other elements into a structure from the Materials Project or the Crystallography Open Database and relaxing it with the learned potential PET-OMat"}, "ground_state": {"method": "r²SCAN", "program": "dft", "energy_above_hull_meV_per_atom": 27, "magnetic_order": "none"}, "notes_on_the_results": {"notes": ["Every transition is moved up by 1.16 eV, which makes the least direct gap 4.51 eV, as in HSE06. That is also its band gap.", "The transition across r²SCAN's least direct gap, at Γ, is forbidden or nearly so: its Kane energy 2|p|²/m is under 0.01 eV. The first transition at that point whose mean Kane energy is 1 eV or more lies 0.51 eV higher.", "Direct absorption that is under 1 per μm, but can still matter in a thick piece, begins at the least direct gap of 4.51 eV.", "Some polarisation reaches 1 per μm at 5.02 eV, and at 5.10 eV all of them do, a spread of 0.08 eV. By axis, it is first reached at 5.02 eV across c and 5.10 eV along c.", "Up to 12 eV, the mean ε₂, smoothed, has peaks of 2.0 at 7.0 eV, 4.1 at 9.8 eV and 4.4 at 10.7 eV.", "The onsets share the error of HSE06's gap. In our tests on crystals other than halides to which it gave 4 to 6 eV, HSE06 missed 14 measured band gaps by 0.4 eV on average, nearly always too narrow, and 28 edges of absorption by as much, either way."]}, "run_times": {"this_property": ["HSE06 single point with band energies (12 atoms, 32 k-points, bands at 2 k-points): 16 s on 16 vCPUs (AMD EPYC).", "r²SCAN single point with independent-particle optics, 2 runs (12 atoms, 5×5×5 k-mesh): 14 s (1 k-point for the optics, 24 empty bands) and 89 s (40 empty bands) on 4 vCPUs (AMD EPYC).", "Together these used 11 vCPU-minutes."]}}